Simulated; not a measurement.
{"formula": "Ag2HgRuF8", "space_group": "P2/m", "property": "a calculation that gave no result", "of": {"calculation": "magnetocrystalline anisotropy", "settings": {"functional": "r2SCAN", "self-consistent": false}}, "method": {"name": "magnetocrystalline anisotropy, for the crystal as relaxed in r²SCAN", "program": "dft"}, "notes": ["The remaining notes are on the crystal's structure and ground state.", "The magnetic orders were compared without spin–orbit coupling, which is strong on Ru, and can change which is lowest.", "r²SCAN can choose the wrong magnetic order, or give one to a crystal that really has none."], "caution": "The crystal's structure or ground state is in some doubt; see the notes after the results.", "structure": {"cell": {"a": 4.793, "b": 7.353, "c": 5.285, "beta": 92.59}, "sites": [["Ag", "2i", 0, 0.2575, 0], ["Hg", "1g", 0.5, 0, 0.5], ["Ru", "1h", 0.5, 0.5, 0.5], ["F", "2m", 0.163, 0, 0.2459], ["F", "2n", 0.1716, 0.5, 0.2883], ["F", "4o", 0.362, 0.3035, 0.7101]], "relaxed_in": "r²SCAN", "starting_structure": "a calculated one from the Alexandria database"}, "ground_state": {"method": "r²SCAN", "program": "dft", "energy_above_hull_meV_per_atom": 14, "magnetic_order": "antiferromagnetic"}, "notes_on_the_results": {"notes": ["The anisotropy is not settled, since second variation couldn't be solved, and self-consistent runs alone aren't made for an order of so low a symmetry. The finest k-mesh has 45 points, with a smearing of 0.05 eV.", "The remaining notes are on the crystal's structure and ground state.", "Without a U, the gap in r²SCAN of a compound with moments on an open d shell can be several times too narrow."]}, "run_times": {"this_calculation": ["r²SCAN single point with force-theorem magnetic anisotropy, stopped by an error (24 atoms, 45 k-points, spin-polarised): 64 s on 16 vCPUs (Intel Xeon).", "r²SCAN single point (24 atoms, 45 k-points, spin-polarised): 21 s on 16 vCPUs (Intel Xeon).", "pymatgen, Ewald sums of magnetic dipoles: 1 s on 4 vCPUs (Intel Xeon).", "Together these used 23 vCPU-minutes."]}}